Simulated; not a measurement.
{"material": "MgS₀.₈₇₅Se₀.₁₂₅/AlP₀.₆₈₇₅Sb₀.₃₁₂₅ on GaAs(110)", "family": "junctions between semiconductors of different families", "design": {"substrate": "GaAs", "face": "110", "first": "MgS0.875Se0.125", "second": "AlP0.6875Sb0.3125"}, "method": "VASP, version 6.6.1. Each layer is strained to the substrate's lattice and relaxed in r²SCAN+rVV10, an alloy as one quasirandom cell of 32 atoms. Its band edges are HSE06's, plus the shift that spin–orbit coupling gives the valence edge at Γ in r²SCAN. An alloy's conduction edge is the centre of its lowest valley, by our own unfolding of the cell's states. A cubic alloy's valence edge comes from the centre of its cell's three top levels, which our own code splits again by the standard three-band formula, with the parent crystals' calculated splitting under that strain and the cell's own strength of spin–orbit coupling. A superlattice of the two, of 24 to 128 atoms and relaxed in r²SCAN, lines them up by the electrostatic potential at its inner atoms. Our own optimiser moves the atoms, and a step whose electrons don't converge is discarded and repeated with another algorithm.", "check_against_measurements": {"summary": "Against 14 measured junctions between families, the barrier for holes missed by 0.38 eV on average and by up to 0.75. Ten have germanium or its tin alloy as one side, six of them from one laboratory, and all ten steps came out too large in size. Only two join a III–V to a II–VI, and both came out about 0.2 eV too small. The other two, with silicon and copper chloride, came out 0.6 eV too small, and silicon-rich layers were left out of these rules after that was seen. Ten were measured on (001), where the offset depends on the interface's make-up, and all were calculated on (110). Barriers for electrons missed by 0.34 on average, their changes were no better than predicting none, and the gaps weren't scored.", "properties": {"barrier for holes": {"bar": "missed, with values 0.38 eV off on average against a bar of 0.34, though its error in a change is 0.17 where predicting no change has 0.49", "least_change_taken_as_resolved": "0.65 eV"}}, "failed": {"barrier for electrons": "an error in a change of 0.34 eV, against a bar of 0.17 and 0.33 for predicting no change"}}, "no_result": "The relaxation of MgS₀.₈₇₅Se₀.₁₂₅ did not settle in 14 steps.", "run_times": ["r²SCAN+rVV10 relaxation of a strained layer in VASP, with no result: 3,140 s on 16 vCPUs (AMD EPYC).", "r²SCAN+rVV10 relaxation of a strained layer in VASP (32 atoms): 1,325 s on 16 vCPUs (Intel Xeon)."]}